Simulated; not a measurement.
{"formula": "Na2MgGeO4", "space_group": "Pc", "property": "large polarons", "method": {"name": "r²SCAN, by Fröhlich's model and Feynman's solution of it, from the band masses, the Born charges and the vibrations at Γ", "program": "dft", "known_error": "In our tests on six simple semiconductors and halides, the electrons' coupling lay within 20% of the value that follows from measurements in five (listed by Devreese, arXiv:cond-mat/0004497) and was half of it in CuCl (whose measured phonon we took from memory), and holes, edges of d or f bands and compounds of Pb, Bi or Po weren't tested."}, "notes": ["Masses are in electron masses, at the polar phonons' energy from each band edge, and α is the Fröhlich coupling. The model leaves out short-range forces, which can trap a carrier whatever its α.", "Here k is in the reciprocal vectors of the cell that is given.", "The remaining notes are on the crystal's structure and ground state.", "The gap in r²SCAN is typically 20 to 30% too narrow, by our tests."], "structure": {"cell": {"a": 5.33, "b": 5.625, "c": 8.89, "beta": 126.78}, "sites": [["Na", "2a", 0, 0.1731, 0], ["Na", "2a", 0.2534, 0.3204, 0.7554], ["Mg", "2a", 0.7367, 0.3165, 0.2499], ["Ge", "2a", 0.4853, 0.1833, 0.5027], ["O", "2a", 0.1305, 0.2072, 0.4749], ["O", "2a", 0.4243, 0.2938, 0.2982], ["O", "2a", 0.5942, 0.1187, 0.031], ["O", "2a", 0.7715, 0.3477, 0.704]], "relaxed_in": "r²SCAN", "starting_structure": "a calculated one from the Materials Cloud three-dimensional crystals database, as copied in the data set Massive Atomic Diversity"}, "values": {"electron_frohlich_coupling": 1.9, "electron_polaron_binding_meV": 128, "electron_polaron_mass_m_e": 0.6, "hole_frohlich_coupling": 7.59, "hole_polaron_binding_meV": null, "hole_polaron_mass_m_e": null, "mean_longitudinal_polar_phonon_meV": 66}, "ground_state": {"method": "r²SCAN", "program": "dft", "energy_above_hull_meV_per_atom": 0, "magnetic_order": "none"}, "notes_on_the_results": {"notes": ["ε∞ is 2.59 and ε₀ is 5.38, and 1/ε∞ − 1/ε₀, as a mean over directions, is 0.200. The longitudinal polar modes that screen most lie between 31 and 101 meV. One mean stands for them only roughly.", "Electrons, at Γ: the conductivity mass is 0.42, and α uses ⟨√m⟩² = 0.42. Summed over the polar modes, α is 1.90, and with a mean phonon of 66 meV the length √(ħ/2mω) is 11.8 Å. The polaron is bound by 128 meV, and its mass is 0.60.", "Holes, at the zone-boundary point k = (0.5, 0, 0): the conductivity mass is 7.4, and α uses ⟨√m⟩² = 6.7, over 2 bands. Summed over the polar modes, α is 7.59, and with a mean phonon of 66 meV the length √(ħ/2mω) is 2.9 Å. The polaron is bound by 594 meV, and its mass is 190. The bands' mixing, which is left out, would make the polaron heavier. By direction and band, the masses run from about 2.0 to 14 or more, so one mass stands for them only roughly. The polaron's binding and mass count as no value, since so strongly coupled a carrier may well trap itself and hop, which a large polaron's model doesn't describe. Many carriers would lie further from the edge than the band was followed, so the conductivity mass and the polaron's mass are rough.", "Each band within 0.12 eV of an edge is calculated out to 0.4 Å⁻¹ from it, and interpolated smoothly between the calculated directions. The conductivity mass is from the carriers' mean squared speed in those bands, by Boltzmann's weights. Their kT is set to two fifths of the phonons' energy, so that a parabolic band's current would be carried at that energy.", "For the coupling and the range of masses, a band is taken as a parabola in each direction, which understates α and the polaron's mass where it flattens further out. Where it doesn't reach the phonons' energy, the parabola is fitted where it comes nearest to that, and is rough. In the coupling, a split-off band counts by its Boltzmann factor at 300 K, or is left out if it's over 0.04 eV away and flat in some direction. A polaron's mass is the conductivity mass times the factor that Feynman's whole solution gives for the ellipsoid that best fits its band."]}, "run_times": {"this_property": ["r²SCAN DFPT Γ-point phonons, permittivity and Born charges with their ground state (16 atoms, 48 k-points, further k-points of its own for the field's response): 2.4 min on 4 vCPUs (Intel Xeon 6975P-C).", "r²SCAN single point with band energies, 2 runs (16 atoms, 48 k-points, bands at 105 k-points): 10 to 14 s each on 16 vCPUs.", "Together these used 16 vCPU-minutes."]}}